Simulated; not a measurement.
{"formula": "SrTiOsO6", "space_group": "C2", "property": "relaxed structure and formation energy", "method": {"name": "r²SCAN", "program": "dft", "known_error": "On oxides and halides in our tests, it missed measured formation enthalpies by 0.07 eV per atom and volumes by 1% on average. Its competing phases and elements may have used any of our builds. Put on one zero, their energies agreed within 0.13 meV per atom in nine of ten, but about one magnetic run in fifty ended in another state."}, "notes": ["A learned potential took the relaxation's first steps, and DFT finished it. No distortion of lower symmetry was looked for, except any that an order of spins or orbitals brings, so the crystal may be unstable against one.", "The values with spin–orbit coupling rest on a further run, with no atom moved and the spins started along c. All the others leave it out.", "The hull is built from a list of measured and predicted phases of these elements, in the same method. Most of those were relaxed by a learned potential and then loosely by DFT, which in a few left the potential's cell as it was.", "In our tests the cohesive energies of 22 transition metals missed by 0.4 eV per atom on average, and a compound carries its elements' errors in proportion.", "A label such as Sr1 counts that element's sites, in the structure's order.", "The formation energy is relative to fcc Sr (ferromagnetic in r²SCAN, unlike the real metal; the moments lower that metal by about 8 meV per Sr atom), ω-Ti (lower in r²SCAN than its usual form), hcp Os and O₂ molecules.", "Our list of phases has no other structure of this formula, so none was compared.", "The magnetic orders were compared without spin–orbit coupling, which is strong on Os, and can change which is lowest.", "r²SCAN can choose the wrong magnetic order, or give one to a crystal that really has none."], "caution": "Some of these results are doubtful; see the notes after them.", "structure": {"cell": {"a": 11.847, "b": 8.96, "c": 5.173, "beta": 115.54}, "sites": [["Sr", "2a", 0, 0, 0], ["Sr", "2b", 0, 0.487, 0.5], ["Ti", "4c", 0.2307, 0.8296, 0.7147], ["Os", "4c", 0.2488, 0.1627, 0.764], ["O", "4c", 0.1443, 0.9991, 0.5217], ["O", "4c", 0.1473, 0.6796, 0.4552], ["O", "4c", 0.1489, 0.8114, 0.9619], ["O", "4c", 0.1498, 0.1898, 0.9522], ["O", "4c", 0.1506, 0.5044, 0.042], ["O", "4c", 0.1552, 0.3029, 0.4683]], "relaxed_in": "r²SCAN", "before_relaxation": {"source": "a calculated one, made by putting other elements into a structure from the Materials Project or the Crystallography Open Database and relaxing it with the learned potential PET-OMat", "space_group": "P312", "cell": {"a": 5.211, "c": 5.433}, "sites": [["Sr", "1a", 0, 0, 0], ["Ti", "1d", "1/3", "2/3", 0.5], ["Os", "1f", "2/3", "1/3", 0.5], ["O", "6l", 0.3798, 0.0054, 0.6988]]}}, "values": {"formation_energy_eV_per_atom": -2.377, "energy_above_hull_meV_per_atom": 24, "cohesive_energy_eV_per_atom": 5.89, "band_gap_eV": 0.67, "gap_is_direct": false, "least_direct_gap_eV": 0.71, "density_g_per_cm3": 5.65, "volume_Å3_per_atom": 13.76, "magnetic_order": "antiferromagnetic", "kind_of_order_is_decided_in_this_method": true, "net_moment_μB_per_formula_unit": 0.0, "formation_energy_with_spin_orbit_eV_per_atom": -2.38, "band_gap_with_spin_orbit_eV": 0.61, "dimensions_of_bonding": 3, "is_polar": true, "nearest_neighbours_Å": {"Os–O": 1.83, "Ti–O": 1.85, "Sr–O": 2.5}, "neighbours": {"Sr1": "6 O (2 at 2.50, 2 at 2.51 and 2 at 2.55 Å) [SrO₆ octahedron, angles 84 to 96°]", "Sr2": "6 O (2 at 2.53, 2 at 2.54 and 2 at 2.60 Å) [SrO₆ octahedron, angles 83 to 99°; 4 more O at 3.48 to 3.53 Å]", "Ti": "6 O at 1.85 to 2.12 Å [TiO₆ octahedron, uneven bonds, angles 76 to 102°]", "Os": "6 O at 1.83 to 2.01 Å [OsO₆ octahedron, angles 78 to 103°]", "O1, O2, O3 and O6": "1 Ti at 1.85 to 1.97 Å, 1 Os at 1.92 to 2.01 Å (Ti–O–Os 100 to 102°) and 1 Sr at 2.50 to 2.54 Å", "O4 and O5": "1 Os at 1.83 to 1.85 Å, 1 Ti at 2.11 to 2.12 Å (Os–O–Ti 98 to 99°) and 1 Sr at 2.55 to 2.60 Å"}, "shortest_distances_of_other_pairs_Å": {"Ti–Os": 2.99, "Sr–Ti": 3.84, "Sr–Os": 3.92}, "lowest_mixture_of_other_formulas": [{"formula": "SrTiO3", "space_group": "I4/mcm", "share_of_atoms": 0.37, "formation_energy_eV_per_atom": -3.454, "structure_is_from": "the Materials Project"}, {"formula": "SrOs2O6", "space_group": "P-1", "share_of_atoms": 0.333, "formation_energy_eV_per_atom": -1.689, "structure_is_by_analogy": true}, {"formula": "OsO4", "space_group": "C2/c", "share_of_atoms": 0.185, "formation_energy_eV_per_atom": -1.023, "structure_is_from": "the Materials Project"}, {"formula": "TiO2", "space_group": "I4_1/amd", "share_of_atoms": 0.111, "formation_energy_eV_per_atom": -3.326, "structure_is_from": "the Materials Project"}], "energy_above_that_mixture_meV_per_atom": 24}, "notes_on_the_results": {"notes": ["The crystal's relaxation began in space group P312 with 9 atoms in the primitive cell, and didn't keep that symmetry.", "Through its 6 O, each Sr shares corners with 6 Ti and 6 Os. Through its 6 O, Ti shares edges with 3 Os, and corners with 6 Sr. Through its 6 O, Os shares edges with 3 Ti, and corners with 6 Sr.", "The TiO₂ in the mixture lies 14 meV per atom below its usual form, which is in space group P4_2/mnm (COD 9001681).", "Against the structure on which the magnetic orders were first compared, the lowest one's relaxation shifts atoms by up to 0.22 Å.", "The band gap is indirect, from the zone-boundary point k = (0.5, 0.5, 0) to the zone-boundary point k = (0, 0, 0.5). The least direct gap lies at the zone-boundary point k = (0, 0, 0.5). Here k is in the reciprocal axes of the conventional cell.", "Without a U, the gap in r²SCAN of a compound with moments on an open d shell can be several times too narrow.", "The search for the ground state also went on from the structure and moments of another calculation of this crystal, which had ended lower than its usual starts, and whose times aren't counted here."]}, "run_times": {"relaxation_and_ground_state": ["The learned potential PET-MAD, first guess at the structure, which DFT may not use (9 atoms): 8 s on 4 vCPUs (AMD EPYC).", "r²SCAN single point, 12 runs (9 atoms): from 13 s (294 k-points, light settings) to 45 s (6×6×6 k-mesh, spin-polarised, light settings) on 4 vCPUs (Intel Xeon), summing to 5.2 min.", "r²SCAN single point, 14 runs (spin-polarised): from 9 s (18 atoms, 147 k-points, light settings) to 72 s (36 atoms, 96 k-points, light settings) on 16 vCPUs (Intel Xeon), summing to 7.6 min.", "r²SCAN relaxation, 4 runs (spin-polarised): from 14 s (9 atoms, 7×7×7 k-mesh, 6 steps) to 90 s (36 atoms, 45 k-points, 13 steps) on 16 vCPUs (Intel Xeon), summing to 2.5 min.", "r²SCAN single point, 3 runs (18 atoms, 175 k-points, spin-polarised): 2.7 to 4.5 min each on 4 vCPUs (Intel Xeon), summing to 11 min.", "r²SCAN relaxation (18 atoms, 90 k-points, spin-polarised, 6 steps): 50 s on 16 vCPUs (Intel Xeon).", "r²SCAN relaxation (18 atoms, 90 k-points, spin-polarised, 6 steps): 2.6 min on 4 vCPUs (Intel Xeon).", "r²SCAN single point with band energies (18 atoms, 175 k-points, bands at 277 k-points, spin-polarised): 85 s on 16 vCPUs (Intel Xeon).", "r²SCAN single point with band energies, 2 runs (18 atoms, spin-polarised): 74 s (45 k-points, bands at 19 k-points) and 3.9 min (175 k-points, bands at 68 k-points) on 4 vCPUs (Intel Xeon).", "r²SCAN+SOC single point with band energies (18 atoms, 45 k-points, bands at 19 k-points): 6.7 min on 4 vCPUs (Intel Xeon).", "Together these used 5.4 vCPU-hours."]}}